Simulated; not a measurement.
{"formula": "In2SeS", "space_group": "P3m1", "property": "Pockels effect", "method": {"name": "r²SCAN perturbation theory for χ⁽²⁾, the Raman tensors and the Born charges, and r²SCAN+rVV10 finite displacements for the vibrations at Γ, in a clamped cell at 0 K and at low optical frequency", "program": "The DFT code, with our own scripts for combining those by Veithen, Gonze and Ghosez's formula", "known_error": "In our tests on three crystals whose gaps in r²SCAN are under 1.5 eV, CdSe's r was 0.9 times the measured one, GaAs's 1.4 times, and CuCl's had the wrong sign."}, "notes": ["r is in Voigt's notation, with x along a and z along c. Symmetry gives the entries that aren't listed, and all change sign in the inverted crystal.", "Each largest value is over all polarisations of the light and directions of the field. The field's sense, which isn't given, is the one that makes r positive, and its parts' signs follow that.", "A field E changes the refractive index n by −n³rE/2."], "caution": "The crystal's structure or ground state is in some doubt; see the notes after the results.", "structure": {"cell": {"a": 4.01, "c": 9.244}, "sites": [["In", "1a", 0, 0, 0], ["In", "1b", "1/3", "2/3", 0.4262], ["Se", "1a", 0, 0, 0.5609], ["S", "1b", "1/3", "2/3", 0.1664]], "relaxed_in": "r²SCAN+rVV10", "starting_structure": "a calculated one from the Alexandria database"}, "values": {"largest_r_pm_per_V": 12.7, "largest_n3r_pm_per_V": 167, "largest_n3r_over_the_permittivity_along_the_field_pm_per_V": 27.0, "of_the_largest_r": {"light_polarised": "along c", "field": "along c", "electrons_part_pm_per_V": 12.9, "ions_part_pm_per_V": -0.14, "clamped_permittivity_along_the_field": 6.16, "vibrations_that_give_most": [{"frequency_cm-1": 354, "part_pm_per_V": 2.49, "kinetic_energy": "82% on S and 18% on In"}, {"frequency_cm-1": 115, "part_pm_per_V": -2.25, "kinetic_energy": "69% on In and 31% on Se"}]}, "r_pm_per_V": {"r33": -12.7, "r51": -2.43, "r22": -1.48, "r13": 1.05}, "electrons_parts_pm_per_V": {"r33": -12.9, "r51": 1.99, "r22": 2.62, "r13": 1.62}, "ions_parts_pm_per_V": {"r33": 0.14, "r51": -4.43, "r22": -4.09, "r13": -0.57}, "refractive_indices_for_light_polarised": {"across c": 2.612, "along c": 2.356}}, "ground_state": {"method": "r²SCAN+rVV10", "program": "dft", "energy_above_hull_meV_per_atom": 159, "magnetic_order": "none"}, "notes_on_the_results": {"notes": ["The electrons' response keeps r²SCAN's own gap, which is about 1.0 eV on its k-mesh, though a mesh can miss the band edges. The cell is clamped, as above its acoustic resonances, so the part that a piezoelectric strain adds is left out.", "The product n³r is largest for about the same light and field as r.", "The ratio of n³r to the clamped permittivity along the field is largest for about the same light and field as r.", "The remaining notes are on the crystal's structure and ground state.", "In a separate calculation of its elastic constants at 0 K, a strain lowered the structure's energy, so it came out mechanically unstable. These values are for it undistorted.", "At its size, the gap in r²SCAN+rVV10 is typically 20 to 40% too narrow, by our tests, and can be under half the real one."]}, "run_times": {"this_property": ["r²SCAN DFPT Raman tensors and χ⁽²⁾ with their ground state (4 atoms, 108 k-points, 864-point k-mesh for the density and further k-points of its own for the field's response): 75 s on 16 vCPUs (Intel Xeon).", "r²SCAN+rVV10 finite-difference Γ-point phonons with their ground state (4 atoms, 144 k-points): 18 s on 16 vCPUs (AMD EPYC).", "r²SCAN DFPT permittivity and Born charges with their ground state (4 atoms, 144 k-points, further k-points of its own for the field's response): 23 s on 4 vCPUs (Intel Xeon 6975P-C).", "Together these used 26 vCPU-minutes."]}}